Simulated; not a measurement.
{"formula": "Zr3Zn2Al", "space_group": "Cmmm", "property": "Bader charges", "method": {"name": "r²SCAN, with Bader's analysis of the density", "program": "our DFT code", "known_error": "In our tests on over 100 crystals, our DFT code's and VASP's mean charges of an element differed by 0.01 e in the median, and by about 0.3 e at most, in perchlorates, where our DFT code's match a calculation with all the electrons."}, "notes": ["Sites are numbered by element in the order of the structure's list, and are given only where an element's atoms differ by 0.05 e or more.", "A Bader charge is not an oxidation state: in a salt it's usually smaller, and in an alloy it also counts how the atoms share the space.", "Our own script averages the atoms' charges, and gives any maximum of the density on a bond between two like atoms of a non-metal or metalloid to those atoms.", "Electrons between the atoms, as in an electride, count as an atom's unless the density has a maximum there."], "values": {"mean_charges_e": {"Zr": 0.99, "Zn": -0.99, "Al": -0.99}, "charges_of_unlike_sites_e": {"Zr1": 0.94, "Zr2": 1.02}, "mean_basin_volumes_Å3": {"Zr": 17.2, "Zn": 19.6, "Al": 21.4}}, "structure": {"cell": {"a": 4.867, "b": 14.549, "c": 3.169}, "sites": [["Zr", "2a", 0, 0, 0], ["Zr", "4i", 0, 0.3307, 0], ["Zn", "4j", 0, 0.1666, 0.5], ["Al", "2c", 0.5, 0, 0.5]], "relaxed_in": "r²SCAN", "starting_structure": "a calculated one from the Alexandria database"}, "ground_state": {"method": "r²SCAN", "program": "our DFT code", "energy_above_hull_meV_per_atom": 71, "magnetic_order": "none"}, "run_times": {"this_property": ["Our DFT code, r²SCAN single point with Bader charges (6 atoms, 780 k-points): 16 s on 4 vCPUs (AMD EPYC)."]}}